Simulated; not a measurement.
{"material": "amorphous Hf₅₀La₃₄Al₁₆ oxynitride with 21% N", "family": "amorphous high-κ oxides", "design": {"base": "Hf", "second": "Al", "second_percent": 16, "third": "La", "third_percent": 34, "fourth": null, "fourth_percent": 0, "nitrogen": 21}, "nominal_atomic_percent": {"Al": 6.19, "Hf": 19.35, "La": 13.16, "N": 12.87, "O": 48.42}, "method": "The learned potential PET-MAD-S 1.6 cooled 6 melts of about 100 atoms (starting temperature 4400 to 4500 K) at 96 to 99 K/ps, with its pressure corrected to DFT's, to 45% of their starting temperature, and then to 300 K in a few ps. r²SCAN+rVV10 then relaxed each glass's atoms and volume at 0 K. Springs kept the hot anions from pairing. So fast a quench leaves more disorder than a real glass has, and the composition may really crystallise or unmix. VASP then calculated the cells in r²SCAN+rVV10 at one k-point, without spin. A learned potential proposes how the ions follow a strain or a field, and directions in which it slides are pinned. That can leave one cell's modulus a fifth too high. The moduli are Voigt's averages, an upper bound. Neighbours are counted within 1.32 times the cation's usual distance to its three nearest anions, and their means are over the cations. The mean bond length averages each kind of bond's median. The formation energy is from the elements' crystals and molecules, with no correction. The electrons' responses are plain r²SCAN's. The spectrum is of independent electrons on a finer mesh, with the empty bands raised by HSE06's shift. Tauc's line is fitted where α is 30,000 to 200,000 per cm, and no gap is given where it ends well below the cells' lowest transitions. The index is at 633 nm, from ε∞ in a finite field, with that spectrum's dispersion.", "check_against_measurements": {"summary": "Against measurements on dense films and bulk glasses of oxides and oxynitrides, this method's mean error, and its root-mean-square error in a change, were: density 1% low and 5% (45 cases); Young's modulus 18% low and 21% (29 cases); index 1% high and 3% (34 cases); dielectric constant κ 3% low and 37% (76 cases); Tauc gap 13% low and 23% (31 cases, and 1 with no value). Over amorphous materials of all sorts, they were 1% high and 2% for 50 bond lengths, and 1% high and 13% for 53 coordination numbers. No formation energy or thermal conductivity was compared.", "properties": {"density": {"bar": "met", "least_change_taken_as_resolved": "12%"}, "Young's modulus": {"bar": "missed, with an error in a change of 21% (23% among films), against a bar of 11% and 64% for predicting no change", "least_change_taken_as_resolved": "26%"}, "refractive index": {"bar": "missed, with an error in a change of 4.1% among films, against a bar of 3.5% and 19% for predicting no change", "least_change_taken_as_resolved": "7%"}, "dielectric constant κ": {"bar": "missed, with an error in a change of 37% (45% among films), against a bar of 15% and 90% for predicting no change", "least_change_taken_as_resolved": "57%"}, "Tauc gap": {"bar": "missed, with an error in a change of 23%, against a bar of 9% and 39% for predicting no change", "least_change_taken_as_resolved": "26%"}, "mean bond length": {"bar": "missed, with an error in a change of 2.7% among films, against a bar of 2% and 22% for predicting no change", "least_change_taken_as_resolved": "4%"}, "mean coordination number": {"bar": "missed, with an error in a change of 13% (15% among films), against a bar of 10% and 69% for predicting no change", "least_change_taken_as_resolved": "17%"}}}, "known_limit": "In the comparison with measurements, five of nine films with much La or Zr had a calculated κ of 1.6 to 1.8 times the measured one, though two of LaLuO₃ had a third too little. So a rise in κ that comes from adding either may not be real.", "density_g_per_cm3": {"mean": 7.537, "standard_error": 0.053, "cells": 6}, "youngs_modulus_gpa": {"mean": 118.354, "standard_error": 2.606, "cells": 6}, "refractive_index": {"mean": 2.16, "standard_error": 0.004, "cells": 4}, "static_dielectric_constant": {"mean": 21.529, "standard_error": 0.789, "cells": 4}, "tauc_gap_ev": {"mean": 3.985, "standard_error": 0.088, "cells": 4}, "mean_coordination": {"mean": 5.897, "standard_error": 0.035, "cells": 6}, "mean_bond_length_angstrom": {"mean": 2.24, "standard_error": 0.006, "cells": 6}, "formation_energy_ev_per_atom": {"mean": -3.207, "standard_error": 0.005, "cells": 6}, "neighbours": {"Al": {"N": {"number": 0.973, "median_distance_angstrom": 1.859}, "O": {"number": 3.135, "median_distance_angstrom": 1.787}}, "Hf": {"N": {"number": 1.675, "median_distance_angstrom": 2.117}, "O": {"number": 4.051, "median_distance_angstrom": 2.106}}, "La": {"N": {"number": 1.038, "median_distance_angstrom": 2.596}, "O": {"number": 5.949, "median_distance_angstrom": 2.505}}, "N": {"Al": {"number": 0.462, "median_distance_angstrom": 1.859}, "Hf": {"number": 2.513, "median_distance_angstrom": 2.117}, "La": {"number": 1.051, "median_distance_angstrom": 2.596}}, "O": {"Al": {"number": 0.399, "median_distance_angstrom": 1.787}, "Hf": {"number": 1.629, "median_distance_angstrom": 2.106}, "La": {"number": 1.615, "median_distance_angstrom": 2.505}}}, "spectrum": {"note": "Near and below the gap it includes the defect states that so fast a quench leaves.", "photon_energy_ev": [3.0, 3.5, 4.0, 4.5, 5.0, 5.5, 6.0, 6.5, 7.0], "epsilon_2": [0.0, 0.001, 0.076, 0.373, 1.272, 2.239, 2.977, 3.757, 4.459]}, "notes_on_the_results": {"remarks": ["HSE06's highest filled and lowest empty levels at Γ, which may be a defect's, lie 3.59, 3.89, 3.84, 4.15 eV apart in the cells. It puts the six levels on each side of the gap 0.89 eV further apart, on average, than r²SCAN does.", "Tauc's line is fitted to the cells' mean r²SCAN spectrum of independent electrons, raised by that much, where α is 30,000 to 200,000 cm⁻¹. α first reaches 10,000 cm⁻¹ at 4.15 eV and 100,000 cm⁻¹ at 4.95 eV.", "The cells' own indices are 2.150, 2.166, 2.157, 2.166, and those cells' mean density is 7.507 g/cm³."]}, "run_times": ["melt and quench on the learned potential PET-MAD-S 1.6, 6 runs (98 to 103 atoms): 4,835 to 5,690 s each on 4 vCPUs (Intel Xeon).", "r²SCAN+rVV10 relaxation in VASP, 6 runs (98 to 103 atoms): 346 to 2,020 s each on 16 vCPUs (AMD EPYC, Intel Xeon).", "r²SCAN response to a field in VASP, 4 runs (98 to 103 atoms): 1,861 to 6,482 s each on 16 vCPUs (AMD EPYC).", "r²SCAN+rVV10 force constants in VASP, 4 runs (98 to 103 atoms): 785 to 1,415 s each on 16 vCPUs (AMD EPYC, Intel Xeon).", "r²SCAN+rVV10 elastic constants in VASP, 6 runs (98 to 103 atoms): 1,765 to 3,011 s each on 16 vCPUs (AMD EPYC, Intel Xeon).", "HSE06 levels in VASP, 4 runs (98 to 103 atoms): 319 to 1,129 s each on 16 vCPUs (AMD EPYC, Intel Xeon).", "r²SCAN optical spectrum in VASP, 4 runs (98 to 103 atoms): 678 to 1,276 s each on 16 vCPUs (AMD EPYC, Intel Xeon)."]}